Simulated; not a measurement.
{"formula": "CeNiGa2", "space_group": "Cmmm", "property": "magnetic ground state among collinear orders", "method": {"name": "r²SCAN", "program": "dft", "known_error": "On compounds of Ce, Yb and the actinides in our tests, it told rightly whether a magnet has a net moment or is an antiferromagnet in 29 of 41, and gave moments to 30 of 43 that have no magnetic order."}, "notes": ["The moments are spins alone, and a site's is that within a sphere whose radius is about 0.4 of its atom's shortest bond.", "r²SCAN leaves the 4f electron of trivalent Ce at the Fermi level, which can make an insulator a metal. A partly filled 4f shell has several states in r²SCAN, and a calculation can end in one that is up to 0.1 eV per atom above the lowest.", "r²SCAN can give a metal moments that are too large, or that the real one lacks, and can choose the wrong order.", "The moment on Ce is the spin alone, without the orbital moment, which opposes the spin and is usually larger."], "caution": "Some of these results are doubtful; see the notes after them.", "values": {"magnetic_order": "antiferromagnetic", "kind_of_order_is_decided_in_this_method": false, "net_moment_μB_per_formula_unit": 0.0, "site_moments_μB": {"Ce": [0.86, -0.86]}, "list_of_orders_from_another_structure_or_filling": [{"order": "spins opposed in all of the Ce–Ce pairs at 4.14 Å, all at 4.17 Å, half at 4.33 Å and all at 4.91 Å", "energy_meV_per_magnetic_atom": -22}, {"order": "spins opposed in none of the Ce–Ce pairs at 4.14 Å, all at 4.17 Å, half at 4.33 Å and all at 4.91 Å", "energy_meV_per_magnetic_atom": -21}, {"order": "spins opposed in all of the Ce–Ce pairs at 4.14 Å, all at 4.17 Å, half at 4.33 Å and none at 4.91 Å", "energy_meV_per_magnetic_atom": -20}, {"order": "spins opposed in none of the Ce–Ce pairs at 4.14 Å, all at 4.17 Å, half at 4.33 Å and none at 4.91 Å", "energy_meV_per_magnetic_atom": -20}, {"order": "the ground state's order (spins opposed in none of the Ce–Ce pairs at 4.14 Å, none at 4.17 Å, all at 4.33 Å and all at 4.91 Å)", "energy_meV_per_magnetic_atom": -1.5}, {"order": "parallel spins", "energy_meV_per_magnetic_atom": 0}]}, "structure": {"cell": {"a": 4.176, "b": 17.429, "c": 4.165}, "sites": [["Ce", "4i", 0, 0.3586, 0], ["Ni", "4j", 0, 0.0725, 0.5], ["Ga", "2a", 0, 0, 0], ["Ga", "2c", 0.5, 0, 0.5], ["Ga", "4j", 0, 0.2096, 0.5]], "relaxed_in": "r²SCAN", "starting_structure": "a calculated one from the Materials Project"}, "ground_state": {"method": "r²SCAN", "program": "dft", "energy_above_hull_meV_per_atom": 0}, "notes_on_the_results": {"notes": ["By their coarse meshes of k-points, the list's energies can be several meV off.", "The runs in the list of orders had another structure, spin state or filling of the orbitals than the ground state, so their energies don't measure the coupling of its spins.", "The magnetic order is undecided, since the lowest states are too close to rank with confidence. One of them has a net moment of 0.9 μB per formula unit, and the values are for another. Spins are parallel out to 4.17 Å, and opposed in all of the Ce–Ce pairs at 4.32 Å and in all at 4.93 Å. The spins form alternating (010) layers, 3.8 to 4.9 Å apart.", "This is the lowest state found from 13 collinear starts. The list's distances and energies, per Ce, are from rougher runs with fewer k-points, on the structure to which parallel spins first relaxed. With the two compared states relaxed and with the full k-points, this state lies 3.4 meV per Ce below parallel spins. The order that is lowest in the list ends 2.9 meV per Ce above this one. The list leaves out further states, from −1.2 up.", "Parallel spins gain 24 meV per Ce by a distortion that changes the crystal's symmetry, to which an opposed order led, and the comparison allows for that. Much of that gain may come from another filling of the f orbitals, and not from the atoms' moves.", "A distortion to a lower symmetry strains the crystal by up to 0.2%, which is averaged out in the structure that is given."]}}